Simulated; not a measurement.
{"formula": "KGdW2O8", "space_group": "C2/c", "property": "magnetic ordering temperature, exchange couplings and magnons", "method": {"name": "r²SCAN fit to collinear orders' energies, with a classical Monte Carlo", "program": "The DFT code and UppASD 6.0.2", "known_error": "Our tests had too few crystals with such spins to give its error."}, "notes": ["These values belong to the calculated collinear order, which may well not be the real one, and another order would have others.", "The couplings are from the energies of collinear orders, with the relaxed crystal held. 16 runs were made, in cells of up to 48 atoms. The k-meshes have 16 to 32 points.", "The model leaves out anisotropy, which can hold a collinear order against a small gain.", "The Curie–Weiss temperature is much rougher than an ordering temperature, and can have the wrong sign where couplings compete.", "A coupling's neighbours are the number of such pairs that an atom of its first site has, on average.", "With the same couplings, quantum spins S would have mean-field and Curie–Weiss temperatures (S + 1)/S times as large as these classical ones.", "The model leaves out the spins' dipolar energy, which matters where they order at a few kelvin.", "The values leave out spin–orbit coupling.", "The remaining notes are on the crystal's structure and ground state.", "A real form can lie above another if it is made at high pressure or temperature. DFT can also misrank two forms, as r²SCAN puts rutile above anatase, and hcp Co above bcc.", "In a wide-gap oxide of Ti, V, Nb, Ta, Mo or W, the gap in r²SCAN is typically 0 to 15% below the measured edge of absorption, by our tests.", "r²SCAN can choose the wrong magnetic order, or give one to a crystal that really has none."], "caution": "Some of these results are doubtful; see the notes after them.", "structure": {"cell": {"a": 8.372, "b": 10.141, "c": 7.587, "beta": 90.9}, "sites": [["K", "4e", 0, 0.1828, 0.25], ["Gd", "4e", 0, 0.7528, 0.25], ["W", "8f", 0.1929, 0.5004, 0.4828], ["O", "8f", -0.0043, 0.3801, 0.0195], ["O", "8f", 0.1764, 0.1238, 0.9266], ["O", "8f", 0.1728, 0.1299, 0.5662], ["O", "8f", 0.1825, 0.4351, 0.7522]], "relaxed_in": "r²SCAN", "starting_structure": "a calculated one from the Materials Project"}, "values": {"curie_temperature_K": null, "mean_field_temperature_K": null, "curie_weiss_temperature_K": -0.22, "model_keeps_the_order": false, "magnon_bandwidth_meV": null, "mean_spins_with_what_they_induce_μB": {"Gd": 7.0}, "chief_couplings": [{"pair": "Gd–Gd", "distance_Å": 5.6, "neighbours": 2, "J_meV": 0.0}, {"pair": "Gd–Gd", "distance_Å": 5.69, "neighbours": 2, "J_meV": 0.0}, {"pair": "Gd–Gd", "distance_Å": 6.29, "neighbours": 2, "J_meV": -0.02}, {"pair": "Gd–Gd", "distance_Å": 6.38, "neighbours": 2, "J_meV": 0.0}, {"pair": "Gd–Gd", "distance_Å": 6.58, "neighbours": 4, "J_meV": -0.01}, {"pair": "Gd–Gd", "distance_Å": 7.59, "neighbours": 2, "J_meV": 0.0}]}, "ground_state": {"method": "r²SCAN", "program": "dft", "energy_above_hull_meV_per_atom": 6, "magnetic_order": "ferromagnetic", "kind_of_order_is_decided_in_this_method": false}, "notes_on_the_results": {"notes": ["They are fitted to E = −Σ J e·e over pairs of unit vectors, so a positive J favours parallel spins. There are 7 couplings, out to 8.4 Å, which take in those of longer bonds. Of the couplings, 1 is too small to tell from none, and taken as none. The fit misses the energies by 0.00 meV per spin, where those energies span 0.05 meV per spin. One of the orders lies 0.05 meV per spin below the calculated order.", "All of one atom's couplings add up to: Gd −0.06 meV.", "Cooled in UppASD, the model ends in a spiral with a period of about 14 Å, 0.05 meV per spin below this order. In that state the Gd–Gd pairs at 6.29 Å that are parallel in this order have a mean cosine of −0.94, and the Gd–Gd pairs at 6.58 Å that are parallel in this order have a mean cosine of −0.62.", "In a classical Monte Carlo (UppASD) the cooled state orders at 0.10 K, against 0.20 K in mean field. Since that state isn't the collinear order that was calculated, neither of its temperatures is given as a value.", "The remaining notes are on the crystal's structure and ground state.", "The crystal lies 6 meV per atom above another structure of this formula, one built by analogy with a form of KSmW₂O₈, in space group C2/m.", "The magnetic order is undecided, since the lowest states are too close to rank with confidence."]}, "run_times": {"this_property": ["r²SCAN single point, 2 runs (24 atoms, 32 k-points, spin-polarised): 23 to 30 s each on 4 vCPUs (AMD EPYC).", "r²SCAN single point, 14 runs (48 atoms, spin-polarised): from 13 s to 30 s (both of those: 16 k-points) on 16 vCPUs (AMD EPYC), summing to 5.0 min.", "UppASD, classical Heisenberg Monte Carlo temperature scan with the model's ground state (2 spins and 14 couplings per cell, supercells of some thousands of spins): 33 s on 16 vCPUs (AMD EPYC).", "Together these used 92 vCPU-minutes."]}}